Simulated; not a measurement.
{"formula": "Sc5CS5", "space_group": "C2/m", "property": "relaxed structure and formation energy", "method": {"name": "r²SCAN", "program": "dft", "known_error": "On compounds other than oxides and halides in our tests, it missed measured formation enthalpies by 0.06 eV per atom and volumes by 1.6% on average. Its competing phases and elements may have used any of our builds. Put on one zero, their energies agreed within 0.13 meV per atom in nine of ten, but about one magnetic run in fifty ended in another state."}, "notes": ["A learned potential took the relaxation's first steps, and DFT finished it. No distortion of lower symmetry was looked for, except any that an order of spins or orbitals brings, so the crystal may be unstable against one.", "The hull is built from a list of measured and predicted phases of these elements, in the same method. Most of those were relaxed by a learned potential and then loosely by DFT, which in a few left the potential's cell as it was.", "In our tests the cohesive energies of 22 transition metals missed by 0.4 eV per atom on average, and a compound carries its elements' errors in proportion.", "The states at the Fermi level are averaged over about 0.1 eV.", "A label such as Sc1 counts that element's sites, in the structure's order.", "The formation energy is relative to hcp Sc (ferromagnetic in r²SCAN, unlike the real metal; the moments lower that metal by about 40 meV per Sc atom), graphite and orthorhombic S₈.", "Our list of phases has no other structure of this formula, so none was compared."], "values": {"formation_energy_eV_per_atom": -1.961, "energy_above_hull_meV_per_atom": 27, "cohesive_energy_eV_per_atom": 5.83, "band_gap_eV": 0.0, "states_at_fermi_level_per_eV_per_atom": 0.21, "unenhanced_sommerfeld_coefficient_mJ_per_K2_per_mol_of_atoms": 0.5, "density_g_per_cm3": 3.31, "volume_Å3_per_atom": 18.13, "magnetic_order": "none", "dimensions_of_bonding": 3, "is_polar": false, "nearest_neighbours_Å": {"Sc–C": 2.33, "Sc–S": 2.5}, "neighbours": {"Sc1": "2 C at 2.56 Å and 4 S at 2.57 Å [ScC₂S₄ octahedron]", "Sc2 and Sc3": "1 C at 2.33 to 2.34 Å, 5 S at 2.50 to 2.71 Å and 2 Sc at 3.27 to 3.34 Å [ScCS₅ octahedron, angles 84 to 96°]", "C": "6 Sc (2 at 2.33, 2 at 2.34 and 2 at 2.56 Å)", "S1": "4 Sc (2 at 2.50 and 2 at 2.54 Å)", "S2": "5 Sc (3 at 2.57, 1 at 2.58 and 1 at 2.59 Å)", "S3": "5 Sc (3 at 2.57, 1 at 2.69 and 1 at 2.71 Å)"}, "lowest_mixture_of_other_formulas": [{"formula": "Sc5S6", "space_group": "C2/m", "share_of_atoms": 0.625, "formation_energy_eV_per_atom": -2.213, "structure_is_from": "Alexandria"}, {"formula": "Sc3CS2", "space_group": "C2/m", "share_of_atoms": 0.341, "formation_energy_eV_per_atom": -1.777, "structure_is_by_analogy": true}, {"formula": "C", "share_of_atoms": 0.034}], "energy_above_that_mixture_meV_per_atom": 27}, "structure": {"cell": {"a": 11.468, "b": 5.114, "c": 7.176, "beta": 108.65}, "sites": [["Sc", "2a", 0, 0, 0], ["Sc", "4i", 0.3482, 0, 0.6912], ["Sc", "4i", 0.3513, 0, 0.1582], ["C", "2b", 0, 0.5, 0], ["S", "2d", 0, 0.5, 0.5], ["S", "4i", 0.1679, 0, 0.834], ["S", "4i", 0.1748, 0, 0.3309]], "relaxed_in": "r²SCAN", "before_relaxation": {"source": "a calculated one from the Alexandria database", "space_group": "C2/m", "cell": {"a": 11.491, "b": 5.125, "c": 7.187, "beta": 108.62}, "sites": [["Sc", "2a", 0, 0, 0], ["Sc", "4i", 0.3484, 0, 0.6914], ["Sc", "4i", 0.3508, 0, 0.1578], ["C", "2b", 0, 0.5, 0], ["S", "2d", 0, 0.5, 0.5], ["S", "4i", 0.1674, 0, 0.8329], ["S", "4i", 0.1747, 0, 0.3313]]}}, "notes_on_the_results": {"notes": ["Through its 2 C and 4 S, Sc1 shares edges with 10 Sc, and corners with 6 Sc (Sc–C/S–Sc 176 to 180°). Through its 1 C and 5 S, Sc2 shares edges with 9 Sc, and corners with 6 Sc (Sc–C/S–Sc 168 to 180°). Through its 1 C and 5 S, Sc3 shares edges with 10 Sc, and corners with 4 Sc (Sc–C/S–Sc 169 to 180°).", "No lower state came from starting with parallel spins.", "Its Fermi level lies about 0.8 eV above a gap of about 0.6 eV, with 1 electron between them for every 11 atoms."]}, "run_times": {"relaxation_and_ground_state": ["The learned potential PET-MAD, first guess at the structure, which DFT may not use (11 atoms): 10 s on 4 vCPUs (AMD EPYC).", "r²SCAN single point, 2 runs (11 atoms): 14 s (200 k-points, light settings) and 15 s (50 k-points, spin-polarised) on 4 vCPUs (AMD EPYC).", "r²SCAN single point, 3 runs (11 atoms): from 9 s (200 k-points, spin-polarised, light settings) to 10 s (480 k-points) on 16 vCPUs (AMD EPYC), summing to 28 s.", "r²SCAN relaxation (11 atoms, 240 k-points, 5 steps): 13 s on 16 vCPUs (AMD EPYC).", "r²SCAN single point with band energies (11 atoms, 240 k-points, bands at 282 k-points): 13 s on 16 vCPUs (AMD EPYC).", "Together these used 17 vCPU-minutes."]}}